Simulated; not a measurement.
{"formula": "Li3MnTaO6", "space_group": "C2", "property": "magnetic ordering temperature, exchange couplings and magnons", "method": {"name": "r²SCAN+U (U = 1.7 eV on Mn) fit to collinear orders' energies, with a classical Monte Carlo", "program": "The DFT code and UppASD 6.0.2", "known_error": "On oxides and fluorides with a U it was mostly too low, and came within a quarter of the measured ordering temperature for 7 of 9 in our first test but only 1 of 11 in a second, where it gave 0.1 to 2 times the measured one, and it was far too high for a ferromagnetic iodide."}, "notes": ["These values belong to the calculated collinear order, which may well not be the real one, and another order would have others.", "The couplings are from the energies of collinear orders, with the relaxed crystal held. 10 runs were made, in cells of up to 22 atoms. The k-meshes have 48 to 50 points.", "They are fitted to E = −Σ J e·e over pairs of unit vectors, so a positive J favours parallel spins. There are 5 couplings, out to 6.6 Å, which take in those of longer bonds. They have as many terms as there are energies, so nothing tests the fit.", "The model leaves out anisotropy, which can hold a collinear order against a small gain.", "The Curie–Weiss temperature is much rougher than an ordering temperature, and can have the wrong sign where couplings compete.", "A coupling's neighbours are the number of such pairs that an atom of its first site has, on average.", "With the same couplings, quantum spins S would have mean-field and Curie–Weiss temperatures (S + 1)/S times as large as these classical ones.", "With a U the couplings and magnons may still be too strong. Classical spins order too low, which can hide that in the temperature.", "The values leave out spin–orbit coupling.", "The remaining notes are on the crystal's structure and ground state.", "In our tests on oxides, the gap in r²SCAN with a U missed measured ones by 0.5 eV on average, and was about as often too wide as too narrow.", "r²SCAN+U can choose the wrong magnetic order, or give one to a crystal that really has none."], "caution": "Some of these results are doubtful; see the notes after them.", "structure": {"cell": {"a": 5.084, "b": 8.854, "c": 5.085, "beta": 109.55}, "sites": [["Li", "2a", 0, 0, 0], ["Li", "2a", 0, 0.303, 0], ["Li", "2a", 0, 0.6866, 0], ["Mn", "2b", 0, 0.8224, 0.5], ["Ta", "2b", 0, 0.4885, 0.5], ["O", "4c", 0.2011, 0.6587, 0.739], ["O", "4c", 0.2262, 0.8419, 0.2679], ["O", "4c", 0.2422, 0.4607, 0.2682]], "relaxed_in": "r²SCAN+U (U = 1.7 eV on Mn)", "starting_structure": "a calculated one from the Open Quantum Materials Database"}, "values": {"curie_temperature_K": null, "mean_field_temperature_K": 12, "curie_weiss_temperature_K": 12, "model_keeps_the_order": false, "magnon_bandwidth_meV": null, "mean_spins_with_what_they_induce_μB": {"Mn": 3.0}, "chief_couplings": [{"pair": "Mn–Mn", "distance_Å": 5.08, "neighbours": 2, "J_meV": 0.59}, {"pair": "Mn–Mn", "distance_Å": 5.08, "neighbours": 2, "J_meV": 0.2}, {"pair": "Mn–Mn", "distance_Å": 5.1, "neighbours": 4, "J_meV": 0.46}, {"pair": "Mn–Mn", "distance_Å": 5.87, "neighbours": 2, "J_meV": -0.16}, {"pair": "Mn–Mn", "distance_Å": 6.58, "neighbours": 4, "J_meV": -0.02}]}, "ground_state": {"method": "r²SCAN+U", "program": "dft", "energy_above_hull_meV_per_atom": 54, "magnetic_order": "ferromagnetic", "kind_of_order_is_decided_in_this_method": false}, "notes_on_the_results": {"notes": ["All of one atom's couplings add up to: Mn +3.02 meV.", "Cooled in UppASD, the model ends in a spiral with a period of about 21 Å, 0.01 meV per spin below this order. That gain is 0.4% of the cooled state's energy. In that state the Mn–Mn pairs at 5.08 Å that are parallel in this order have a mean cosine of +0.57, and the Mn–Mn pairs at 5.87 Å that are parallel in this order have a mean cosine of 0.00.", "In a classical Monte Carlo (UppASD) the cooled state orders at 5.9 K, against 12 K in mean field. Since that state isn't the collinear order that was calculated, only the mean-field figure, which is nearly the same for both, is given as a value.", "The remaining notes are on the crystal's structure and ground state.", "The magnetic order is undecided, since the lowest states are too close to rank with confidence.", "The gap depends on the order: in r²SCAN+U and on the same k-points, another state, with opposed spins and no net moment, has a gap that is 0.24 eV wider."]}, "run_times": {"this_property": ["r²SCAN+U single point, 6 runs (22 atoms, spin-polarised): from 31 s to 57 s (both of those: 48 k-points) on 4 vCPUs (Intel Xeon), summing to 4.5 min.", "r²SCAN+U single point, 4 runs (22 atoms, 48 k-points, spin-polarised): 10 to 37 s each on 16 vCPUs (Intel Xeon), summing to 84 s.", "UppASD, classical Heisenberg Monte Carlo temperature scan with the model's ground state (1 spin and 7 couplings per cell, supercells of some thousands of spins): 64 s on 16 vCPUs (AMD EPYC).", "Together these used 58 vCPU-minutes."]}}